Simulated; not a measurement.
{"formula": "InGe2NbO8", "space_group": "I-4m2", "property": "refractive index and optical absorption", "method": {"name": "r²SCAN by independent particles, moved to HSE06's gap, without excitons, local fields, phonons or spin–orbit coupling", "program": "dft", "known_error": "In our tests on 54 crystals with direct gaps over 1.2 eV, it missed the refractive index measured below the gap by 3% on average, while Abbe numbers were about a quarter too high, and absorption near the edge was often only half the measured."}, "notes": ["The onsets share the error of HSE06's gap. In our tests on 35 oxides of early transition metals to which it gave over 4 eV, HSE06's gap was always wider than the measured one, mostly an edge of absorption, by 1.0 eV on average.", "Coordinates of k are in the reciprocal axes of the conventional cell.", "The remaining notes are on the crystal's structure and ground state.", "In a wide-gap oxide of Ti, V, Nb, Ta, Mo or W, the gap in r²SCAN is typically 0 to 15% below the measured edge of absorption, by our tests."], "structure": {"cell": {"a": 6.615, "c": 6.268}, "sites": [["In", "2a", 0, 0, 0], ["Ge", "2b", 0, 0, 0.5], ["Ge", "2c", 0, 0.5, 0.25], ["Nb", "2d", 0, 0.5, 0.75], ["O", "8i", 0.1987, 0, 0.3167], ["O", "8i", 0.3187, 0, 0.9527]], "relaxed_in": "r²SCAN", "starting_structure": "a calculated one from the Alexandria database"}, "values": {"refractive_index_at_long_wavelengths": 2.04, "electronic_permittivity": 4.18, "refractive_index_at_589_nm": 2.09, "refractive_index_at_589_nm_by_polarisation": {"across c": 2.06, "along c": 2.16}, "birefringence_at_long_wavelengths": 0.094, "birefringence_at_589_nm": 0.097, "abbe_number": 31, "onset_of_direct_absorption_at_1_per_μm_eV": 4.72, "onset_above_band_gap_eV": 0.03, "onset_of_direct_absorption_at_10_per_μm_eV": 5.08, "direct_absorption_at_589_nm_per_μm": 0, "efficiency_of_an_ideal_solar_cell_0.5_μm_thick_by_direct_absorption_percent": 0.0}, "ground_state": {"method": "r²SCAN", "program": "dft", "energy_above_hull_meV_per_atom": 97, "magnetic_order": "none"}, "notes_on_the_results": {"notes": ["Every transition is moved up by 1.06 eV, which makes the least direct gap 4.69 eV, as in HSE06. That is also its band gap.", "The transition across r²SCAN's least direct gap, at the zone-boundary point k = (0.5, 0.5, 0), is weak: its Kane energy 2|p|²/m is 0.38 eV, as a mean over polarisations (0.56 across c and 0.00 along c). The first transition at that point whose mean Kane energy is 1 eV or more lies 1.01 eV higher.", "Some polarisation reaches 1 per μm at 4.70 eV, and at 4.97 eV all of them do, a spread of 0.27 eV. By axis, it is first reached at 4.70 eV across c and 4.97 eV along c.", "Up to 12 eV, the mean ε₂, smoothed by 0.1 eV, has peaks of 5.4 at 6.8 eV and 3.3 at 10.9 eV."]}, "run_times": {"this_property": ["HSE06 single point with band energies (12 atoms, 32 k-points, bands at 2 k-points): 10 s on 16 vCPUs (AMD EPYC).", "r²SCAN single point with independent-particle optics (12 atoms, 5×5×5 k-mesh, 89 bands, k·p interpolation between the k-points): 35 s on 4 vCPUs (AMD EPYC).", "r²SCAN single point with independent-particle optics (12 atoms, 5×5×5 k-mesh, 1 k-point for the optics, 25 empty bands): 12 s on 4 vCPUs (AMD EPYC).", "Together these used 5.8 vCPU-minutes."]}}